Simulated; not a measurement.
{"material": "amorphous As₃₆Te₆₄", "family": "selector and phase-change alloys", "design": {"base": "Te", "second": "As", "second_percent": 36, "third": null, "third_percent": 0, "fourth": null, "fourth_percent": 0}, "nominal_atomic_percent": {"As": 36.0, "Te": 64.0}, "method": "One cell of this glass, which learned potentials quenched from the melt and DFT then relaxed. One cell's values scatter about the glass's. The melts were cooled under a load, which was chosen to bring six trial glasses near their measured densities. So fast a quench leaves more disorder than a real glass has, and the composition may really crystallise or unmix. VASP then calculated the cells in r²SCAN+rVV10 at one k-point, without spin. A cell counts as relaxed if no force is over 0.15 eV/Å. A learned potential proposes how the ions follow a strain or a field, and directions in which it slides are pinned. That can leave one cell's modulus a fifth too high. The moduli are Voigt's averages, an upper bound. Neighbours are counted within 0.4 Å of the sum of their covalent radii but not across four-membered rings, and their means are over the atoms. The mean bond length averages each kind of bond's median. The formation energy is from the elements' crystals and molecules, whose runs had their own cutoff and k-meshes, with no correction. The electrons' responses are plain r²SCAN's. The spectrum is of independent electrons on a finer mesh, with the empty bands raised by HSE06's shift. Tauc's line is fitted where α is 100,000 to 400,000 per cm. The index is at 1550 nm, from that spectrum alone. The index leaves out the defects' absorption, below the Tauc gap or under 0.25 eV in r²SCAN. A nearly gapless cell's index can be a fifth from the others'.", "check_against_measurements": {"summary": "Against measurements on chalcogenide films and glasses, this method's mean error, and its root-mean-square error in a change, were: density 3% low and 4% (32 cases, and 1 with no value); Young's modulus 14% low and 20% (32 cases); index 7% high and 11% (18 cases); dielectric constant κ 4% high and 24% (8 cases, and 2 with no value); Tauc gap 22% low and 29% (27 cases). Over amorphous materials of all sorts, they were 1% high and 2% for 50 bond lengths, and 1% high and 13% for 53 coordination numbers. Between like materials the Tauc gap did no better than predicting no change. There were too few cases to judge dielectric constant κ. No formation energy or thermal conductivity was compared.", "properties": {"density": {"bar": "met", "least_change_taken_as_resolved": "10%"}, "Young's modulus": {"bar": "missed, with an error in a change of 20%, against a bar of 13% and 44% for predicting no change", "least_change_taken_as_resolved": "22%"}, "refractive index": {"bar": "missed, with an error in a change of 11%, against a bar of 3.5% and 22% for predicting no change", "least_change_taken_as_resolved": "13%"}, "mean bond length": {"bar": "missed, with an error in a change of 2.7% among films, against a bar of 2% and 22% for predicting no change", "least_change_taken_as_resolved": "4%"}, "mean coordination number": {"bar": "missed, with an error in a change of 13% (15% among films), against a bar of 10% and 69% for predicting no change", "least_change_taken_as_resolved": "17%"}}, "failed": {"Tauc gap, between like materials": "an error in a change of 29%, against a bar of 9% and 24% for predicting no change"}}, "atoms_in_the_cell": {"As": 36, "Te": 64}, "density_g_per_cm3": 5.468, "youngs_modulus_gpa": 16.711, "mean_coordination": 2.48, "mean_bond_length_angstrom": 2.676, "formation_energy_ev_per_atom": 0.118, "refractive_index": 4.662, "tauc_gap_ev": 0.619, "bulk_modulus_gpa": 15.471, "shear_modulus_gpa": 6.33, "hse06_gap_between_levels_at_gamma_ev": 0.315, "failures": ["It gave no response to a field. Its gap in r²SCAN is under 0.25 eV, which is too narrow for a finite field."], "structure_from_the_learned_potential": {"cubic_cell_side_angstrom": 14.702, "positions_angstrom": {"As": [[8.505, 0.653, 9.177], [4.853, 5.737, 13.314], [4.52, 11.416, 2.803], [9.593, 8.298, 6.275], [13.13, 9.158, 7.56], [13.795, 7.347, 13.676], [4.05, 7.944, 11.048], [7.169, 8.357, 9.035], [0.892, 2.468, 2.073], [4.842, 13.883, 7.341], [3.131, 10.815, 0.827], [13.83, 13.697, 14.337], [9.011, 4.277, 1.223], [10.35, 10.393, 9.823], [7.007, 6.044, 8.091], [5.235, 0.143, 10.967], [13.369, 5.647, 0.701], [10.385, 7.419, 2.67], [11.553, 3.988, 6.324], [4.805, 3.323, 12.563], [0.82, 14.433, 12.685], [1.696, 8.613, 11.357], [0.576, 2.196, 13.139], [5.051, 9.974, 12.124], [1.623, 8.957, 1.634], [6.175, 1.498, 9.177], [10.332, 0.828, 14.678], [3.221, 1.031, 7.867], [2.724, 12.473, 4.166], [2.926, 0.729, 10.336], [3.917, 6.451, 6.13], [5.137, 12.791, 9.568], [8.712, 1.622, 12.991], [10.235, 9.402, 4.128], [10.662, 10.202, 7.38], [11.598, 6.962, 6.881]], "Te": [[0.225, 6.039, 5.875], [13.01, 7.242, 2.874], [1.159, 8.289, 7.698], [7.687, 8.371, 11.646], [12.449, 8.834, 10.334], [13.829, 9.853, 1.049], [8.149, 12.781, 9.566], [4.578, 5.136, 8.362], [3.518, 14.4, 14.398], [7.365, 12.975, 12.545], [6.327, 13.698, 0.611], [1.863, 7.447, 13.666], [13.391, 13.964, 3.286], [11.247, 14.079, 12.597], [11.609, 12.697, 9.411], [0.391, 4.056, 7.862], [0.795, 0.073, 7.851], [2.802, 11.46, 12.478], [7.3, 6.094, 2.181], [1.169, 5.133, 1.699], [9.688, 12.38, 6.222], [6.057, 1.145, 3.63], [5.147, 9.294, 14.687], [9.35, 2.56, 3.234], [7.476, 5.867, 12.958], [9.036, 13.961, 1.668], [5.816, 2.935, 5.723], [7.165, 2.913, 14.681], [13.259, 4.095, 4.233], [3.048, 2.334, 0.47], [9.394, 4.046, 8.619], [3.531, 11.752, 6.566], [10.14, 8.972, 0.542], [1.019, 13.65, 1.562], [6.74, 3.634, 10.699], [10.646, 3.428, 12.576], [14.088, 11.559, 8.723], [4.844, 5.292, 1.294], [3.681, 4.329, 4.582], [3.386, 0.332, 4.057], [13.752, 5.123, 12.219], [2.7, 3.315, 10.981], [13.806, 11.203, 13.322], [14.634, 2.006, 5.833], [9.419, 4.707, 5.0], [0.369, 6.565, 9.988], [2.52, 12.115, 9.822], [7.863, 10.049, 3.135], [9.792, 11.78, 13.167], [13.519, 2.085, 0.513], [11.492, 1.268, 6.417], [13.914, 1.138, 11.125], [4.665, 9.14, 8.8], [7.238, 11.398, 5.516], [1.55, 9.293, 4.338], [11.29, 2.58, 10.017], [4.386, 8.966, 3.727], [10.771, 6.582, 9.352], [14.053, 12.614, 5.948], [6.438, 7.273, 5.847], [8.645, 0.882, 6.545], [13.362, 10.094, 4.845], [11.456, 12.392, 2.065], [10.91, 6.832, 13.7]]}}, "structure_relaxed_by_dft": {"cubic_cell_side_angstrom": 14.886, "positions_angstrom": {"As": [[8.596, 0.32, 9.489], [5.064, 5.616, 13.259], [4.556, 11.803, 2.981], [9.553, 8.463, 6.443], [13.377, 9.13, 7.31], [14.049, 7.572, 14.057], [4.042, 8.316, 11.464], [7.104, 8.809, 9.27], [0.78, 2.708, 2.096], [4.76, 13.869, 7.626], [3.27, 10.823, 1.07], [13.973, 14.078, 14.451], [9.192, 4.096, 1.199], [10.847, 10.544, 9.795], [7.171, 6.462, 8.341], [5.227, 0.002, 11.258], [13.635, 5.865, 0.962], [10.494, 7.596, 2.68], [11.388, 4.028, 6.416], [5.079, 3.178, 12.641], [0.832, 14.856, 12.871], [1.648, 8.779, 11.77], [0.665, 2.455, 13.305], [5.063, 10.337, 12.582], [1.789, 8.984, 1.915], [6.263, 1.18, 9.381], [10.697, 0.766, 14.571], [3.255, 0.959, 8.028], [2.64, 12.805, 4.284], [2.982, 0.719, 10.532], [3.989, 6.643, 6.457], [4.877, 12.797, 9.892], [8.972, 1.623, 13.042], [10.184, 9.497, 4.249], [10.924, 10.292, 7.3], [11.53, 6.976, 6.822]], "Te": [[14.52, 5.864, 5.346], [13.159, 7.597, 2.976], [1.07, 7.812, 7.439], [7.676, 8.65, 11.875], [12.893, 8.875, 10.158], [14.158, 10.148, 0.937], [8.226, 12.567, 9.543], [4.812, 5.382, 8.711], [3.465, 14.718, 14.723], [7.989, 12.602, 12.324], [5.533, 13.662, 1.414], [2.075, 7.593, 14.062], [13.223, 14.326, 3.162], [11.628, 14.29, 12.413], [12.326, 12.721, 9.414], [0.709, 4.1, 7.262], [0.804, 0.043, 7.924], [2.856, 11.804, 13.16], [7.605, 6.143, 1.881], [1.213, 5.372, 1.782], [9.69, 12.564, 6.377], [5.826, 1.24, 3.92], [5.324, 9.458, 0.18], [9.18, 2.535, 3.33], [7.612, 5.956, 12.655], [9.363, 14.01, 1.22], [5.737, 2.96, 6.119], [7.38, 2.673, 14.845], [13.063, 3.8, 4.083], [2.994, 2.559, 0.593], [9.564, 4.144, 8.624], [3.378, 11.837, 6.655], [10.235, 9.245, 0.634], [0.754, 14.022, 1.653], [6.938, 3.42, 10.711], [10.711, 3.579, 12.527], [14.568, 11.462, 8.29], [5.171, 5.227, 1.076], [3.873, 4.557, 4.843], [3.133, 0.491, 4.386], [13.998, 5.44, 12.346], [2.899, 3.302, 11.15], [14.034, 11.576, 13.447], [14.635, 1.861, 5.917], [9.283, 4.709, 5.008], [0.787, 6.61, 10.356], [2.301, 12.397, 10.469], [7.824, 10.167, 3.23], [10.644, 11.791, 12.989], [13.697, 2.464, 0.375], [11.493, 1.285, 6.679], [14.245, 1.444, 11.237], [4.533, 9.324, 9.08], [7.285, 11.494, 5.672], [1.788, 9.475, 4.623], [11.391, 2.546, 10.04], [3.912, 7.945, 3.608], [11.076, 6.661, 9.379], [14.166, 12.805, 5.751], [6.467, 7.536, 6.033], [8.722, 0.791, 6.914], [13.515, 10.338, 4.618], [11.56, 12.447, 1.924], [11.239, 7.387, 13.732]]}}, "run_times": ["melt and quench on a learned NEP in LAMMPS, and an anneal on PET-MAD-S 1.6, 6 runs (100 atoms): 702 to 1,044 s each on 4 vCPUs (AMD EPYC, Intel Xeon).", "r²SCAN+rVV10 relaxation in VASP, 6 runs (100 atoms): 787 to 3,357 s each on 16 vCPUs (AMD EPYC, Intel Xeon).", "a step, with no result, 4 runs: 72 to 11,800 s each on 16 vCPUs (AMD EPYC, Intel Xeon).", "r²SCAN+rVV10 elastic constants in VASP, 6 runs (100 atoms): 1,060 to 2,165 s each on 16 vCPUs (AMD EPYC).", "HSE06 levels in VASP, 4 runs (100 atoms): 165 to 274 s each on 16 vCPUs (AMD EPYC, Intel Xeon).", "r²SCAN optical spectrum in VASP, 4 runs (100 atoms): 410 to 844 s each on 16 vCPUs (AMD EPYC, Intel Xeon)."]}